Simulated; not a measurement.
{"series": "The residual resistivity of Cu3Al (space group Pmmn) as it loses its order", "what_changes": "the long-range chemical order, and lastly the lattice", "about": "These values are gathered from the members' own records, and the series may have further members that aren't given here. A pair of members is compared in the methods that have both. The methods disagree on it if two put it in opposite orders, each by more than any stated margin, and it's otherwise too close to tell if one is within that margin. Signs are counted likewise. A percentage is null where the mean size is within the margin. Agreement between methods doesn't show that they're right.", "quantities": [{"quantity": "the residual resistivity, in µΩ·cm", "methods_and_checks": ["The Kubo–Greenwood formula on plane-wave DFT in VASP, with our own extrapolation from an added scattering rate η to none, in three random supercells of about 200 sites, with their atoms at rest after relaxations by a learned potential and then PBEsol. The cells' scatter leaves a value unsure by several per cent or more, in all the methods alike, so close members' order is unsure. We didn't calculate whether a crystal would hold so much disorder. We compared about 680 of our results with about 3 defects for each 100 sites, in PBEsol, with the dilute limit by another method and program, which they needn't match exactly. In hosts with ample carriers, about 530 defects with no spin gave a median of 0.99 times that limit, with four fifths between 0.78 and 1.22 times, and all between 0.3 and 2.5. Another 70 weak scatterers, whose limit is under 5 µΩ·cm, gave 0.8 to 2.3 times, and 34 that were run with spin 0.2 to 1.9. In semimetals and other hosts with few carriers, 46 gave 0.1 to 3.3 times. That leaves out the cases that we call unresolved and ten whose guests lay in another place, and no larger amount was compared. The functionals share these errors, so their spread is no bound on them. This method narrowly passed its lab check on crystals. r²SCAN (or PBEsol, for three with moments) was off by a factor of 1.32 on average, where our limit for passing is 1.35, against the measured residual resistivities of 21 crystals with 2 to 26% of vacancies or solutes. It gave 0.6 to 1.3 times the measured value, but 3.5 times for one nitride whose perfect crystal is unstable. It put in the right order all ten pairs that differ only in amount, and whose measured values differ by over 20%. None had interstitials or exchanged atoms, and none was of NiAl, TiN, Ru, Mo, Rh or Ir."], "members": [{"member": "an order of 0.75", "r²SCAN": 12.2, "PBEsol": 11.7, "LDA": 11.4}, {"member": "an order of 0.00", "note": "In r²SCAN, PBEsol and LDA the cells differ so much that the value is over 15% unsure.", "r²SCAN": 24.8, "PBEsol": 23.7, "LDA": 23.2}], "agreement": {"margin": 2.0, "all methods": {"on_each_member's_sign": {"agree": 2, "disagree": 0}, "on_each_pair's_order": {"agree": 1, "disagree": 0}}, "PBEsol against r²SCAN": {"on_each_member's_sign": {"agree": 2, "disagree": 0}, "on_each_pair's_order": {"agree": 1, "disagree": 0}, "mean_difference": -0.8, "mean_absolute_difference_as_percent_of_the_mean_size": 4.3, "mean_absolute_difference_in_changes_between_members_as_percent_of_their_mean_size": 4.8}, "LDA against r²SCAN": {"on_each_member's_sign": {"agree": 2, "disagree": 0}, "on_each_pair's_order": {"agree": 1, "disagree": 0}, "mean_difference": -1.2, "mean_absolute_difference_as_percent_of_the_mean_size": 6.5, "mean_absolute_difference_in_changes_between_members_as_percent_of_their_mean_size": 6.3}}}]}